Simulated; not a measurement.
{"formula": "WNiRh", "space_group": "Imm2", "property": "optical response and colour of a metal", "method": {"name": "r²SCAN", "program": "dft", "known_error": "In our tests on 21 metals, its reflectance near 633 nm missed the measured one by 4 percentage points in the median, but by 19 to 28 in copper, TiN and AuAl₂, and in an earlier test by 38 in VN."}, "notes": ["The spectrum is that of independent particles, without local fields or spin–orbit coupling. The free electrons' damping isn't calculated, but taken as 0.1 eV. The transitions between bands are smeared by 0.1 eV, and their lifetimes, which would smooth peaks and dips, are left out.", "A reflectance is a flat surface's at normal incidence, and the colour is that of its mirror reflection in daylight. They and ε are means over polarisations. The film is free-standing and has that mean ε, and the sunlight is AM1.5G. The sphere is far smaller than the wavelength, and a value for a range is a mean over photon energy. The dip is the lowest clear local minimum from 390 to 750 nm, and its place is only rough.", "The lowest plasmon is taken as the first energy at which ε₁ rises through zero with an ε₂ under 2, or under 5 if that zero is sharp."], "values": {"unscreened_plasma_energy_of_free_electrons_eV": 5.67, "least_unscreened_plasma_energy_over_polarisations_eV": 3.82, "polarisation_of_plasmon_and_onset": "along a", "lowest_plasmon_eV": null, "interband_onset_eV": null, "reflectance_percent": {"450 nm": 60, "550 nm": 61, "633 nm": 62, "650 nm": 61}, "permittivity_at_633_nm": {"ε1": 7.4, "ε2": 39}, "dip_in_reflectance": {"wavelength_nm": 420, "reflectance_percent": 59}, "interband_ε2": {"0.5 eV": 34, "0.75 eV": 39, "1 eV": 40, "1.25 eV": 35, "1.5 eV": 31, "2 eV": 39, "3 eV": 27, "5 eV": 11}, "colour_CIELAB": {"L*": 82, "a*": 1, "b*": 1, "C*": 1}, "sunlight_absorbed_by_an_opaque_piece_percent": 37, "daylight_through_a_10_nm_film_percent": 12, "width_of_hyperbolic_range_eV": 0.0, "absorption_of_a_small_sphere_in_water_um2_per_um3": {"400 to 700 nm": 8.3, "700 to 1350 nm": 3.4}, "mean_interband_ε2_from_800_to_2500_nm": 36}, "structure": {"cell": {"a": 2.708, "b": 3.687, "c": 7.981}, "sites": [["W", "2a", 0, 0, 0], ["Ni", "2a", 0, 0, 0.338], ["Rh", "2a", 0, 0, 0.6723]], "relaxed_in": "r²SCAN", "starting_structure": "a calculated one from the Alexandria database"}, "ground_state": {"method": "r²SCAN", "program": "dft", "energy_above_hull_meV_per_atom": 32, "magnetic_order": "none"}, "notes_on_the_results": {"notes": ["The free electrons' plasma energy is 5.67 eV (7.3 along a, 5.3 along b and 3.8 along c). The plasmon is given for light polarised along a, where the crystal conducts best. That polarisation's ε₁ first rises through zero at 1.63 eV, but with an ε₂ of 28 that is too damped to count as a plasmon. That polarisation has no plasmon up to 24 eV.", "Up to 8 eV, the mean ε₂ of the transitions between bands has local peaks of 41 at 0.9 eV and 39 at 2.0 eV. For light polarised along a, the ε₂ of the transitions between bands is already over 1 at 0.3 eV, the lowest energy that is looked at, so no onset is given.", "At 633 nm, by axis, ε is −2.0 + 33i along a, 9.7 + 37i along b and 14 + 47i along c. Depending on the polarisation, it reflects 63% along a, 60% along b and 63% along c, a contrast of 3 points.", "The absorption of a small sphere of it in water has no strong, clear peak between 0.5 and 5 eV, but rises to 45 μm² per μm³ by 5 eV. The sphere's plasmon needs ε₁ near −3.5 and a small ε₂.", "From 1.88 eV to 3.17 eV, ε₁ is negative for one polarisation and positive for another, and that is the widest of several such stretches. But to count as hyperbolic it has to be larger in size than ε₂ in both, and no such range is 0.05 eV wide. Within that stretch it comes nearest at 2.78 eV, where ε is −4.4 + 23i along a, −3.9 + 26i along b and 6.0 + 32i along c."]}, "run_times": {"this_property": ["r²SCAN single point with independent-particle optics (3 atoms, 1,536 k-points, 768-point k-mesh for the optics, 55 bands, k·p interpolation between the k-points): 46 s on 4 vCPUs (AMD EPYC)."]}}